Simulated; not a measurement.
{"what": "Modifying a surface, as before an etch: added Br, on bare VN(100)", "coverage": "6 Br atoms in the cell, which is 9.0 per nm², or 3/4 for each (1×1) cell of the unreconstructed face", "series": "The coverage changes, through 1, 2, 4, 6, 8 and 12 in the cell.", "method": "Plane-wave PAW DFT in our DFT code, with a smooth cutoff centred on 570 eV, a shifted 4×4 mesh, a dipole correction, and Gaussian smearing of 0.2 eV, extrapolated to zero. Slabs and gases were relaxed in r²SCAN+rVV10. RPBE and rev-vdW-DF2 are single points on the r²SCAN+rVV10 structures and lattice, and of those only rev-vdW-DF2 has dispersion. The cell keeps the untreated lattice, so a modified layer can be strained. Energies have no zero-point, thermal or spin–orbit terms, and none is a barrier. Each slab's energy had a search for lower electronic states, spin-polarised ones included. Each gas is the lowest of a few shapes, in each functional's own lowest spin, which needn't be the measured ground state.", "starting_surface": "V₃₂N₃₂, over 67.0 Å². The slab was cut from the bulk crystal, with 4 atomic layers. The lowest 2 are held at the bulk's places.", "search": "Basin hopping with short anneals, on the learned potentials PET-MAD-XS and PET-MAD-S (1.6), which have no spin, tried 6,087 structures, with the added atoms on the surface, in its bonds and beneath it. From the lowest, 400 more were tried on another learned potential. The lowest structures on like materials and with other added elements were also tried here, first on a learned potential. The surface's own atoms could move, but none was added or lost. A structure didn't count if a molecule had come off, if two like added atoms had bonded, if one lay among the held atoms, or if it stood over 6 Å above the starting top. DFT calculated 20 of them and relaxed 11, with PET-MAD-S choosing the optimiser's steps. The lowest in this cell needn't be the real surface's form, nor one that it can reach.", "known_errors": "This surface's values haven't been checked against measurements. On elemental metals, r²SCAN+rVV10 overbound 14 measured adatoms by a mean 12% of their bonds (0.41 eV), and RPBE erred by 5%. Against nine measured enthalpies of reactions among main-group gases, the bare electronic energies were off by a mean 2% (0.16 eV) in r²SCAN+rVV10, 8% in RPBE, 5% in rev-vdW-DF2 and 2% in HSE06. Against four of tungsten's fluorides, which also lack spin–orbit coupling, r²SCAN+rVV10 overbound by a mean 7% (0.9 eV). Removal energies haven't been checked against measurements, and aren't etch rates. They can jump by several eV between coverages, with how well the hole heals. Of about 1,600 whose remaining atoms another calculation also reached, a fifth were over 10% lower with the rest in its lowest known form. RPBE's removal energies can be far below the others'. In one test each on Si, TiN and HfO₂, relaxing the slabs in RPBE at its own volume raised them by 1, 5 and 19% (up to 0.65 eV), which closed under a fifth of that difference. A second search, twice as hard and from another seed, ended over 0.05 eV a cell above or below the first in 3 of 78 plain overlayers, and in 33 of 76 rebuilt layers. Those 33 differed by a median 3% of the mean reaction energy (0.04 eV), and four by over 10%. On the same structures and one k-point, VASP differed from our DFT code by a mean 0.7% in both 173 reaction energies (0.01 eV) and 100 removal energies (0.03 eV). Lower structures can still have been missed. A rebuilt layer's shift of levels depends on the structure that its search ended in, which all the methods share. In 76 such layers a second search moved it by a mean 22% (0.24 eV) in r²SCAN+rVV10, and by up to 2 eV, with a change of sign. It moved 78 plain overlayers' shifts by a mean 4%, and seven of those by 0.05 to 0.5 eV. ", "doubts": ["Some of these results are doubtful; see the notes after them."], "lowest_structure_in_r²SCAN+rVV10": "Back bonds broken in the cell: 5. Added atoms that lie beneath a neighbour: 0. Atoms other than H, N, O, S and halogens that lie over 1.2 Å from the starting places that they best match: 1 V (up to 3.0 Å; 1 lifted by over 1.5 Å, and at most 3.0).", "reaction_energies_eV (negative is downhill)": [{"reaction": "1/2 Br₂(g) → Br(surface)", "mean_from_the_starting_surface": {"r²SCAN+rVV10": -1.48, "RPBE": -0.78, "rev-vdW-DF2": -1.13}, "methods_on_its_sign": "they agree", "mean_from_4_to_6_in_the_cell": {"r²SCAN+rVV10": -0.99, "RPBE": -0.53, "rev-vdW-DF2": -0.87}}, {"reaction": "Br(g) → Br(surface)", "mean_from_the_starting_surface": {"r²SCAN+rVV10": -2.65, "RPBE": -1.9, "rev-vdW-DF2": -2.37}, "methods_on_its_sign": "they agree"}, {"reaction": "HBr(g) → Br(surface) + 1/2 H₂(g)", "mean_from_the_starting_surface": {"r²SCAN+rVV10": -0.96, "RPBE": -0.31, "rev-vdW-DF2": -0.68}, "methods_on_its_sign": "they agree"}], "taking_off_an_atom": {"about": "The energy to take one atom of the surface into the gas, alone or with ligands from within 5 Å. PET-MAD-S ranked up to 12 unlike atoms that have enough within that reach, mostly with only their own and the nearest others, and DFT relaxed what the easiest of those left behind. That had no further search, so each value is an upper bound on its reaction's energy in this cell. A lone atom was taken from a modified site. Bonds and moves are net changes, since a like atom can drop into the hole. Only these products were tried.", "from_this_surface": [{"leaves_as": "VBr(g)", "its_unpaired_electrons_in_r²SCAN+rVV10": 4, "energy_eV": {"r²SCAN+rVV10": 6.1, "RPBE": 4.88, "rev-vdW-DF2": 5.62}, "methods_on_the_sign": "they agree", "bonds_cut": {"V–Br": 4}, "its_ligands": "It had 1 of its 1 ligand already.", "atoms_tried": 8, "largest_move_of_the_rest_Å": 0.14, "doubts": ["Some of these results are doubtful; see the notes after them."], "notes_on_the_results": {"doubts": ["It's magnetic in r²SCAN+rVV10 (34.1 μB over all atoms) but hardly or not at all in rev-vdW-DF2, so that may be r²SCAN's known excess of magnetism.", "In r²SCAN+rVV10 the program warned of: unconfirmed state.", "In RPBE the program warned of: unconfirmed state.", "In rev-vdW-DF2 the program warned of: unconfirmed state."]}}, {"leaves_as": "VBr₄(g)", "its_unpaired_electrons_in_r²SCAN+rVV10": 1, "energy_eV": {"r²SCAN+rVV10": 2.82, "RPBE": -0.01, "rev-vdW-DF2": 2.18}, "methods_on_the_sign": "too near zero to tell", "bonds_cut": {"V–N": 5, "V–Br": 7}, "net_bonds_gained_by_the_rest": {"V–N": 5, "V–Br": -1}, "its_ligands": "It had none of its 4 ligands, and took 4 from other atoms.", "atoms_tried": 8, "largest_move_of_the_rest_Å": 2.62, "doubts": ["Some of these results are doubtful; see the notes after them."], "notes_on_the_results": {"doubts": ["It's magnetic in r²SCAN+rVV10 (35.0 μB over all atoms) but hardly or not at all in rev-vdW-DF2, so that may be r²SCAN's known excess of magnetism.", "In r²SCAN+rVV10 the program warned of: unconfirmed state.", "In RPBE the program warned of: unconfirmed state.", "In rev-vdW-DF2 the program warned of: unconfirmed state."]}}], "from_the_starting_surface": [{"leaves_as": "V(g)", "its_unpaired_electrons_in_r²SCAN+rVV10": 5, "energy_eV": {"r²SCAN+rVV10": 7.63, "RPBE": 6.79, "rev-vdW-DF2": 8.02}, "methods_on_the_sign": "they agree", "bonds_cut": {"V–N": 5}, "atoms_tried": 1, "largest_move_of_the_rest_Å": 0.19, "doubts": ["Some of these results are doubtful; see the notes after them."], "with_the_rest_in_its_lowest_known_form": {"about": "Another calculation reached a lower structure of the remaining atoms, by taking VBr₄ off the surface with added Br (4 in the cell). Getting there from this one may take several hops, which weren't calculated, or only another order of the spins.", "energy_eV": {"r²SCAN+rVV10": 7.47, "RPBE": 6.84, "rev-vdW-DF2": 8.05}, "doubts": ["Some of these results are doubtful; see the notes after them."], "notes_on_the_results": {"doubts": ["It's magnetic in r²SCAN+rVV10 (34.9 μB over all atoms) but hardly or not at all in rev-vdW-DF2, so that may be r²SCAN's known excess of magnetism.", "In r²SCAN+rVV10 the program warned of: unconfirmed state.", "In RPBE the program warned of: unconfirmed state.", "In rev-vdW-DF2 the program warned of: unconfirmed state."]}}, "notes_on_the_results": {"doubts": ["It's magnetic in r²SCAN+rVV10 (34.2 μB over all atoms) but hardly or not at all in rev-vdW-DF2, so that may be r²SCAN's known excess of magnetism.", "In r²SCAN+rVV10 the program warned of: unconfirmed state.", "In RPBE the program warned of: unconfirmed state.", "In rev-vdW-DF2 the program warned of: unconfirmed state."]}}]}, "the_modified_layer": {"about": "All in r²SCAN+rVV10, as means over each group. For the surface's own atoms, two numbers are the values before and after the modification. Bonds are judged by distance. A back bond joins two of the starting surface's atoms, other than H and terminal groups, and counts as broken once it's 25% longer or another atom has gone into it. ICOHP (more negative for a stronger covalent bond, and not a bond energy) and the bond order ICOBI come from our DFT code's own, still provisional projection, and compare only between bonds of the same elements. Bader's charges are left out where their basins are in doubt. Löwdin's depend on the projection, and show only trends.", "added_atoms": [{"atoms": "4 Br, bonded to 2 V", "height_over_those_Å": 1.09, "Bader_charge_e": -0.52, "Löwdin_charge_e": -0.25, "Br–V": {"length_Å": 2.541, "range_Å": [2.51, 2.56], "ICOHP_eV": -2.51, "ICOBI": 0.48}}, {"atoms": "2 Br, bonded to 1 V", "height_over_those_Å": 2.34, "Bader_charge_e": -0.42, "Löwdin_charge_e": -0.23, "Br–V": {"length_Å": 2.343, "range_Å": [2.31, 2.37], "ICOHP_eV": -4.01, "ICOBI": 0.98}}], "lowest_and_highest_added_atom_over_the_starting_top_Å": [2.42, 5.14], "mean_distance_to_the_nearest_like_added_atom_Å": {"Br": 3.35}, "the_surface's_atoms": [{"atoms": "5 V, bonded to 1 Br of the added atoms", "rise_Å": 0.17, "Bader_charge_e": [1.7, 1.77], "change_of_Löwdin_charge_e": 0.0, "size_of_the_Hirshfeld_moment_μB": [1.03, 0.94], "back_bonds_an_atom": {"before": 5.0, "kept": 5.0}, "kept_back_bonds": {"to": "N", "length_Å": [2.034, 2.073], "ICOHP_eV": [-3.51, -3.4], "ICOBI": [0.564, 0.54]}}, {"atoms": "1 lifted V, bonded to 5 Br of the added atoms", "rise_Å": 3.04, "Bader_charge_e": [1.71, 1.57], "change_of_Löwdin_charge_e": -0.02, "size_of_the_Hirshfeld_moment_μB": [0.85, 1.87], "back_bonds_an_atom": {"before": 5.0, "kept": 0.0, "broken": 5.0}}], "broken_back_bonds_in_the_cell": 5, "the_cell's_net_and_summed_absolute_moments_μB": {"before": [5.45, 36.8], "after": [-1.35, 36.7], "note": "19.0 of that last sum lies on the held atoms at the slab's back, and not in the modified layer."}}, "levels_eV": {"work_function_before_and_after": {"r²SCAN+rVV10": [3.64, 6.09], "RPBE": [3.5, 5.51], "rev-vdW-DF2": [4.04, 5.7]}, "its_change": {"r²SCAN+rVV10": 2.45, "RPBE": 2.01, "rev-vdW-DF2": 1.66}}, "other_structures": {"others_that_r²SCAN+rVV10_relaxed_to_within_0.01_to_0.2_eV_a_cell": 5, "some_with_other_sites_or_bonds (which needn't be the next lowest)": [{"r²SCAN+rVV10_energy_above_this_one_eV_a_cell": 0.06, "added_atoms": "3 Br bonded to 1 V; 3 Br bonded to 2 V. Broken bonds of the surface's own: 4."}, {"r²SCAN+rVV10_energy_above_this_one_eV_a_cell": 0.67, "added_atoms": "6 Br bonded to 1 V. Broken bonds of the surface's own: 0."}]}, "structure": {"about": "Relaxed in r²SCAN+rVV10, in Cartesian Å, and without its 32 deepest atoms.", "cell": [[8.183, 0.0, 0.0], [0.0, 8.183, 0.0], [0.0, 0.0, 26.0]], "added": ["Br 0.10 4.12 13.48", "Br 6.48 2.33 10.85", "Br 6.49 5.90 10.84", "Br 1.81 2.33 10.79", "Br 4.16 0.01 10.78", "Br 1.85 5.85 10.77"], "others": ["V 0.04 4.11 11.17", "V 4.24 0.17 8.41", "N 2.00 0.01 8.32", "N 4.10 2.05 8.31", "V 6.32 2.16 8.30", "V 6.37 6.01 8.29", "N 0.01 6.16 8.27", "V 1.84 1.95 8.27", "N 6.18 8.18 8.27", "N 6.06 4.11 8.27", "N 8.18 2.03 8.25", "V 1.86 6.26 8.25", "N 4.09 6.13 8.18", "N 2.10 4.09 8.14", "V 4.13 3.94 8.13", "V 8.13 0.01 8.06", "V 4.11 6.19 6.40", "V 1.97 4.07 6.40", "V 6.07 8.17 6.23", "V 6.15 4.11 6.23", "V 2.08 0.00 6.22", "V 4.09 2.03 6.21", "V 0.00 6.04 6.21", "V 8.18 2.16 6.21", "N 8.17 0.00 6.20", "N 2.04 2.06 6.20", "N 2.06 6.12 6.20", "N 4.09 0.00 6.19", "N 6.14 6.13 6.19", "N 6.14 2.05 6.18", "N 4.06 4.11 6.17", "N 8.17 4.09 6.10"]}, "notes_on_the_results": {"doubts": ["It's magnetic in r²SCAN+rVV10 (36.7 μB over all atoms) but hardly or not at all in rev-vdW-DF2, so that may be r²SCAN's known excess of magnetism.", "In r²SCAN+rVV10 the program warned of: unconfirmed state.", "In RPBE the program warned of: unconfirmed state.", "In rev-vdW-DF2 the program warned of: unconfirmed state.", "Of the starting surface: It's magnetic in r²SCAN+rVV10 (36.8 μB over all atoms) but hardly or not at all in rev-vdW-DF2, so that may be r²SCAN's known excess of magnetism.", "Of the starting surface: In r²SCAN+rVV10 the program warned of: unconfirmed state.", "Of the starting surface: In RPBE the program warned of: unconfirmed state.", "Of the starting surface: In rev-vdW-DF2 the program warned of: unconfirmed state."]}, "run_times": ["r²SCAN+rVV10 relaxation of the starting surface in our DFT code, with other functionals' single points (64 atoms): 5,488 s on 16 vCPUs (AMD EPYC).", "r²SCAN+rVV10 relaxations of a gas in our DFT code, with other functionals' single points, 7 runs (1 to 5 atoms): 29 to 2,815 s each on 8 vCPUs (AMD EPYC, AMD EPYC 9755).", "relaxations with the treatment undone, on the learned potential PET-MAD-S (1.6): 69 s on 32 vCPUs (AMD EPYC 9755).", "r²SCAN+rVV10 relaxations of the surfaces that products leave behind, in our DFT code, with other functionals' single points, 2 runs (63 to 68 atoms): 2,286 to 9,830 s each on 32 vCPUs (AMD EPYC, AMD EPYC 9755).", "basin hopping on the learned potentials PET-MAD-XS and PET-MAD-S (1.6), 2 runs (70 atoms): 571 to 694 s each on 16 vCPUs (Intel Xeon).", "random changes to structures, with no calculation, 2 runs: 7 to 9 s each on 4 vCPUs (AMD EPYC).", "relaxations with a learned potential, and not DFT, 3 runs (70 atoms): 2 to 29 s each on one shared H100.", "r²SCAN+rVV10 relaxations of a coverage's candidates in our DFT code, with other functionals' single points (70 atoms): 11,074 s on 32 vCPUs (AMD EPYC).", "a look for atoms to remove, on the learned potential PET-MAD-S (1.6): 37 s on 32 vCPUs (AMD EPYC 9755)."]}